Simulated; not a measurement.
{"formula": "C13H14N2O2", "space_group": "P-1", "property": "band gap", "method": {"name": "HSE06, without phonons or spin–orbit coupling, but for the values that name the coupling", "program": "dft", "known_error": "In our tests on crystals of molecules or rare-gas atoms, HSE06's gap was 2 to 4.6 eV narrower than our G₀W₀'s and 3.8 narrower than one measured band gap, though 0.3 above one edge of absorption."}, "notes": ["HSE06's band edges were sought on its k-mesh, at points where the ground state's bands lie at or near their edges, and where its own levels pointed to a narrower gap. So a place that symmetry doesn't fix is usually taken from those bands, and is only rough.", "Coordinates of k are in the reciprocal axes of the conventional cell."], "values": {"band_gap_eV": 4.4, "gap_type": "indirect, but nearly direct", "valence_top_at": "zone-boundary point k = (0.5, 0, −0.5)", "conduction_bottom_at": "near k = (0.27, 0.18, −0.17)", "least_direct_gap_eV": 4.42, "least_direct_gap_at": "zone-boundary point k = (0.5, 0, −0.5)", "band_gap_with_spin_orbit_eV": 4.4}, "structure": {"cell": {"a": 8.146, "b": 8.146, "c": 10.474, "alpha": 74.29, "beta": 83, "gamma": 58.21}, "sites": [["C", "2i", 0.1356, 0.0329, 0.1292], ["C", "2i", 0.1328, 0.0231, 0.7755], ["C", "2i", 0.162, 0.3158, 0.1571], ["C", "2i", 0.172, 0.1348, 0.2134], ["C", "2i", 0.1857, 0.415, 0.2352], ["C", "2i", 0.2105, 0.0514, 0.3495], ["C", "2i", 0.2216, 0.3329, 0.3714], ["C", "2i", 0.2471, 0.4438, 0.4508], ["C", "2i", 0.2357, 0.1494, 0.428], ["C", "2i", 0.3036, 0.4563, 0.663], ["C", "2i", 0.3314, 0.912, 0.7914], ["C", "2i", 0.3683, 0.7411, 0.891], ["C", "2i", 0.3347, 0.3329, 0.8034], ["H", "2i", 0.0353, 0.1645, 0.7104], ["H", "2i", 0.1367, 0.3794, 0.0512], ["H", "2i", 0.1749, 0.6048, 0.6515], ["H", "2i", 0.1646, 0.0779, 0.0251], ["H", "2i", 0.179, 0.5549, 0.1902], ["H", "2i", 0.2254, 0.8714, 0.1631], ["H", "2i", 0.2213, 0.909, 0.3937], ["H", "2i", 0.2123, 0.3131, 0.8348], ["H", "2i", 0.2675, 0.0831, 0.533], ["H", "2i", 0.3481, 0.4097, 0.8683], ["H", "2i", 0.4276, 0.4715, 0.627], ["H", "2i", 0.4337, 0.9507, 0.7399], ["H", "2i", 0.5064, 0.6172, 0.9334], ["H", "2i", 0.4647, 0.1859, 0.8139], ["O", "2i", 0.2415, 0.601, 0.4034], ["O", "2i", 0.2766, 0.3545, 0.58], ["N", "2i", 0.064, 0.9188, 0.8627], ["N", "2i", 0.2055, 0.7445, 0.9341]], "relaxed_in": "r²SCAN+rVV10", "starting_structure": "a measured one from the Crystallography Open Database"}, "ground_state": {"method": "r²SCAN+rVV10", "program": "dft", "energy_above_hull_meV_per_atom": 200, "band_gap_eV": 3.58, "magnetic_order": "none"}, "notes_on_the_results": {"notes": ["Spin–orbit coupling doesn't change the gap in r²SCAN on this structure, and so is taken not to change HSE06's.", "The remaining notes are on the crystal's structure and ground state.", "Its volume ends 9% smaller than in the measured structure from which it began. The calculation leaves out thermal and zero-point expansion."]}, "run_times": {"this_property": ["HSE06 single point with band energies (62 atoms, 12 k-points, bands at 7 k-points): 55 s on 16 vCPUs (Intel Xeon).", "r²SCAN single point, 2 runs (62 atoms): 21 s (18 k-points) and 24 s (75 k-points) on 16 vCPUs (Intel Xeon).", "r²SCAN single point with band energies, 3 runs (62 atoms, 18 k-points): from 15 s (bands at 30 k-points) to 43 s (bands at 89 k-points) on 16 vCPUs (Intel Xeon), summing to 76 s.", "r²SCAN+SOC single point with band energies (62 atoms, 18 k-points, with a search for the band edges over many further k-points): 36 s on 16 vCPUs (Intel Xeon).", "Together these used 57 vCPU-minutes.", "Of these, the runs added for a study of the band edges with spin–orbit coupling (methods run: r²SCAN, r²SCAN+SOC) used 42 vCPU-minutes.", "A calculation may also rest on runs that weren't added for it."]}}